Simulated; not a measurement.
{"formula": "La3Nb2N5Se2", "space_group": "I4/mmm", "property": "effective masses", "method": {"name": "r²SCAN without spin–orbit coupling or phonons, as the bare bands' conductivity masses, averaged over each edge's carriers at 300 K", "program": "The DFT code and BoltzTraP2 26.3.1", "known_error": "Our tests don't cover masses that fail their checks, or that are from a gap under 0.1 eV."}, "notes": ["Carrier masses, by BoltzTraP2 on the DFT code's bands in r²SCAN without spin–orbit coupling, whose gap is 0.10 eV. They are averaged over the carriers in all of a band edge's valleys at 300 K, with one relaxation time. The figures in these notes are only a guide, and aren't given as values.", "Values are capped at 50 mₑ. A heavier mass is only rough, and the interpolation's noise can make it far too light."], "caution": "Some of these results are doubtful; see the notes after them.", "values": {"electron_mass_mₑ": null, "hole_mass_mₑ": null}, "structure": {"cell": {"a": 4.118, "c": 24.051}, "sites": [["La", "2a", 0, 0, 0], ["La", "4e", 0, 0, 0.1608], ["Nb", "4e", 0, 0, 0.419], ["N", "2b", 0, 0, 0.5], ["N", "8g", 0, 0.5, 0.0891], ["Se", "4e", 0, 0, 0.2979]], "relaxed_in": "r²SCAN", "starting_structure": "a calculated one from the Alexandria database"}, "ground_state": {"method": "r²SCAN", "program": "dft", "energy_above_hull_meV_per_atom": 0, "magnetic_order": "none"}, "notes_on_the_results": {"notes": ["Electrons, whose edge lies at Γ: 0.10 mₑ in the ab plane and 110 along c, with a harmonic mean of 0.16. Their density-of-states mass, with all bands and valleys, is 0.47 mₑ. At the edge's own wavevector, the next band lies 0.20 eV higher. Among the states within 0.1 eV of the edge, that vertical distance falls to about 0.14 eV.", "Holes, whose edge lies at Γ: 0.27 mₑ in the ab plane and 2.45 along c, with a harmonic mean of 0.38. Their density-of-states mass, with all bands and valleys, is 0.88 mₑ. Two bands meet at the edge, to within 5 meV.", "With a gap under 0.1 eV the masses are unsure, since a slight error in the levels could close it, or change a light mass greatly.", "The remaining notes are on the crystal's structure and ground state.", "In r²SCAN, a gap as narrow as this crystal's is often half the real one, or less."]}, "run_times": {"this_property": ["r²SCAN single point with band energies, 2 runs (12 atoms, 256 k-points): 16 s (bands at 1 k-point) and 19 s (bands at 35 k-points) on 4 vCPUs (AMD EPYC).", "r²SCAN single point with band energies, 5 runs (12 atoms, 256 k-points): from 11 s (bands at 102 k-points) to 31 s (bands at 320 k-points) on 16 vCPUs (AMD EPYC), summing to 93 s.", "BoltzTraP2, band interpolation and Boltzmann transport (12 atoms, 6 bands, 399 irreducible k-points): 13 s on 4 vCPUs (AMD EPYC).", "Together these used 28 vCPU-minutes."]}}